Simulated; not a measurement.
{"formula": "AgBi2ScS5", "space_group": "Cmc2_1", "property": "refractive index and optical absorption", "method": {"name": "r²SCAN with spin–orbit coupling, by independent particles, with the shift that would give HSE06's gap without the coupling, and without excitons, local fields or phonons", "program": "dft", "known_error": "In our tests it missed 15 measured gaps of compounds of Tl, Pb or Bi by 0.4 eV on average, mostly too low, and eight refractive indices were 4% too high."}, "notes": ["Each transition is smeared by 0.1 eV, which limits how well an onset is placed.", "The remaining notes are on the crystal's structure and ground state.", "r²SCAN puts Cu's and Ag's filled d levels too high, so such a compound's gap is typically 0.6 to 1.1 eV too narrow, and can close.", "With spin–orbit coupling a gap in r²SCAN is usually too narrow, so it needn't be nearer the real one than the gap without."], "structure": {"cell": {"a": 3.892, "b": 16.383, "c": 13.454}, "sites": [["Ag", "4a", 0, 0.0633, 0], ["Bi", "4a", 0, 0.3775, 0.1939], ["Bi", "4a", 0, 0.3945, 0.7905], ["Sc", "4a", 0, 0.2858, 0.4385], ["S", "4a", 0, 0.0089, 0.6615], ["S", "4a", 0, 0.126, 0.4204], ["S", "4a", 0, 0.2152, 0.058], ["S", "4a", 0, 0.2287, 0.795], ["S", "4a", 0, 0.4371, 0.3769]], "relaxed_in": "r²SCAN", "starting_structure": "a calculated one from the Alexandria database"}, "values": {"refractive_index_at_long_wavelengths": 3.22, "electronic_permittivity": 10.4, "refractive_index_at_589_nm": 3.88, "refractive_index_at_589_nm_by_polarisation": {"along a": 3.75, "along b": 4.28, "along c": 3.59}, "birefringence_at_long_wavelengths": 0.407, "birefringence_at_589_nm": 0.69, "abbe_number": null, "onset_of_direct_absorption_at_1_per_μm_eV": 1.54, "onset_above_band_gap_eV": 0.29, "onset_of_direct_absorption_at_10_per_μm_eV": 1.92, "direct_absorption_at_589_nm_per_μm": 16, "efficiency_of_an_ideal_solar_cell_0.5_μm_thick_by_direct_absorption_percent": 25.2}, "ground_state": {"method": "r²SCAN", "program": "dft", "energy_above_hull_meV_per_atom": 68, "magnetic_order": "none"}, "notes_on_the_results": {"notes": ["Every transition is moved up by 0.49 eV, which without the coupling would make the least direct gap 1.64 eV, as in HSE06. The coupling narrows r²SCAN's least direct gap by 0.38 eV, to 0.77 eV, which the shift makes 1.26 eV. It narrows r²SCAN's band gap by 0.38 eV, and the same change turns the 1.64 eV in HSE06 into 1.25 eV.", "Some polarisation reaches 1 per μm at 1.48 eV, and at 1.61 eV all of them do, a spread of 0.13 eV. By axis, it is first reached at 1.48 eV along a, 1.59 eV along b and 1.61 eV along c.", "Up to 8 eV, the mean ε₂, smoothed by 0.1 eV, has a peak of 12 at 3.6 eV.", "Light of 589 nm lies above the direct gap, so the index there is the real part of a complex one, which we haven't tested and which can change fast with the wavelength. The mean index doesn't rise from 656 nm to 486, where it is 4.00 and 3.64, so it has no Abbe number.", "Sunlight (AM1.5G) offers 37.4 mA/cm² above the band gap of 1.25 eV, of which a film 500 nm thick on a mirror, with no reflection at its front, absorbs 28.8. With only the radiative loss of a perfect absorber with that gap, a film's efficiency would be 25.2%.", "Without the coupling, by the same functional and shift, absorption would reach 1 per μm at 2.11 eV, which is 0.47 eV above its band gap of 1.64 eV; the spread between polarisations would be 0.12 eV; at 589 nm the absorption would be 0.94 per μm and the index 3.66; a film's efficiency would be 16.4%."]}, "run_times": {"this_property": ["r²SCAN single point, 2 runs (18 atoms): 14 s (24 k-points) and 41 s (120 k-points) on 4 vCPUs (Intel Xeon).", "HSE06 single point with band energies (18 atoms, 40 k-points, bands at 2 k-points): 31 s on 32 vCPUs (AMD EPYC).", "r²SCAN+SOC single point with band energies (18 atoms, 24 k-points, with a search for the band edges over many further k-points): 27 s on 16 vCPUs (AMD EPYC).", "r²SCAN+SOC single point with independent-particle optics (18 atoms, 144 k-points, 1,152-point k-mesh for the optics, 358 bands): 16 min on 16 vCPUs (AMD EPYC).", "r²SCAN single point with independent-particle optics (18 atoms, 144 k-points, 1,152-point k-mesh for the optics, 179 bands): 1.8 min on 16 vCPUs (AMD EPYC).", "r²SCAN single point with independent-particle optics (18 atoms, 81 k-points, 179 bands, k·p interpolation between the k-points): 2.1 min on 4 vCPUs (Intel Xeon).", "Together these used 5.4 vCPU-hours."]}}